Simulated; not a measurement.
{"formula": "YbP5O14", "space_group": "C2/c", "property": "magnetic ground state among collinear orders", "method": {"name": "r²SCAN", "program": "dft", "known_error": "On compounds of Ce, Yb and the actinides in our tests, it told rightly whether a magnet has a net moment or is an antiferromagnet in 29 of 41, and gave moments to 30 of 43 that have no magnetic order. Its competing phases and elements may have used any of our builds. Put on one zero, their energies agreed within 0.13 meV per atom in nine of ten, but about one magnetic run in fifty ended in another state."}, "notes": ["The moments are spins alone, and a site's is that within a sphere whose radius is about 0.4 of its atom's shortest bond.", "A label such as Yb1 counts that element's sites, in the structure's order.", "The values with spin–orbit coupling rest on a further run, with no atom moved and the spins started along c. All the others leave it out.", "r²SCAN binds trivalent Yb too weakly, by about 0.6 eV for each Yb atom beyond its usual error, and divalent YbCl₂ by 0.4, in our tests against measurement. It also puts Yb's filled 4f levels too high, which narrows the gap of a compound of divalent Yb or closes it.", "This is the lowest state found from 21 collinear starts.", "Beside the open 4f shell of trivalent Ce, Eu or Yb, the gap in r²SCAN usually opens at the 4f levels, and was 4 to 8 times too narrow in our tests on five oxides.", "With spin–orbit coupling a gap in r²SCAN is usually too narrow, so it needn't be nearer the real one than the gap without."], "caution": "Some of these results are doubtful; see the notes after them.", "values": {"magnetic_order": "ferromagnetic", "kind_of_order_is_decided_in_this_method": false, "net_moment_μB_per_formula_unit": 1.0, "magnetisation_T": 0.046, "site_moments_μB": {"Yb1": 0.97, "Yb2": 0.97}, "with_spin_orbit": {"sizes_of_spin_moments_μB": {"Yb": 0.89}, "net_spin_moment_μB_per_formula_unit": 0.92}, "without_it_on_the_same_k_points": {"sizes_of_spin_moments_μB": {"Yb": 0.97}, "net_spin_moment_μB_per_formula_unit": 1.0}}, "structure": {"cell": {"a": 12.859, "b": 12.747, "c": 12.377, "beta": 91.33}, "sites": [["Yb", "4e", 0, 0.0194, 0.25], ["Yb", "4e", 0, 0.4689, 0.25], ["P", "8f", 0.0238, 0.35, 0.5336], ["P", "8f", 0.1493, 0.1691, 0.6037], ["P", "8f", 0.1455, 0.0329, -0.0007], ["P", "8f", 0.1831, 0.364, 0.8906], ["P", "8f", 0.1752, 0.2482, 0.2601], ["O", "8f", 0.0242, 0.3998, 0.4266], ["O", "8f", 0.0594, 0.4047, 0.6335], ["O", "8f", 0.0769, 0.0642, 0.0882], ["O", "8f", 0.086, 0.2408, 0.5228], ["O", "8f", 0.0902, 0.1288, 0.6942], ["O", "8f", 0.092, 0.3022, 0.9437], ["O", "8f", 0.1115, 0.0372, 0.8855], ["O", "8f", 0.1129, 0.1546, 0.2846], ["O", "8f", 0.1266, 0.3496, 0.2322], ["O", "8f", 0.1532, 0.452, 0.8206], ["O", "8f", 0.1938, 0.0834, 0.5265], ["O", "8f", 0.2454, 0.2382, 0.6365], ["O", "8f", 0.2445, 0.2735, 0.8362], ["O", "8f", 0.2494, 0.3979, 0.9929]], "relaxed_in": "r²SCAN", "starting_structure": "a calculated one from the Materials Project"}, "ground_state": {"method": "r²SCAN", "program": "dft", "energy_above_hull_meV_per_atom": 0}, "notes_on_the_results": {"notes": ["The lowest orders that were compared lie within 1 meV per magnetic atom of each other, so in this method the crystal would order only below about 10 K, if at all, unless other pairs of spins couple more strongly.", "The magnetic order is undecided, since the lowest states are too close to rank with confidence. One of them has a net moment of 0.5 μB per formula unit, and the values are for another.", "The ground state's band edges weren't searched for again with spin–orbit coupling, so its gap with that may be too wide."]}}